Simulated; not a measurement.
{"formula": "Na2VCl6", "space_group": "P2_1/c", "property": "electric field gradients and quadrupole couplings", "method": {"name": "r²SCAN+U (U = 1 eV on V)", "program": "dft", "known_error": "In our tests on 74 crystals, none a known magnet or with a U, 83 quadrupole couplings lay typically 10% from the measured ones, but small ones can be far off, and in four salts with nearly degenerate d orbitals Fe's Mössbauer splittings were mostly 1.6 to 3 times too large."}, "notes": ["The gradients are for atoms at rest. Vzz is the tensor's principal value of largest size. A coupling is the size of eQVzz/h, for the isotope's tabulated quadrupole moment Q (Stone, IAEA, INDC(NDS)-0833, 2021). A site's number counts its element's sites in the structure's order.", "The gradients are those of the magnetic state, whose order, uneven filling of the orbitals or slight distortion can give a site a gradient or an asymmetry that the structure's symmetry forbids. Where it makes a site's atoms differ, the largest is given. An NQR line leaves out the hyperfine field of that order, which would split it.", "The remaining notes are on the crystal's structure and ground state.", "In our tests on five chlorides and bromides, the gap in r²SCAN with a U was up to 1.5 eV too narrow.", "r²SCAN+U can choose the wrong magnetic order, or give one to a crystal that really has none.", "A U can give moments to a compound with one d electron that really has none, as it does the metal SrVO₃, and VO₂, whose ions really pair."], "caution": "The crystal's structure or ground state is in some doubt; see the notes after the results.", "values": {"sites": {"Na": {"Vzz_1e21_V_per_m2": 0.41, "asymmetry": 0.47, "isotope": "23Na", "quadrupole_coupling_size_MHz": 1.03, "highest_NQR_line_MHz": 0.534}, "V": {"Vzz_1e21_V_per_m2": 9.18, "asymmetry": 0.25, "isotope": "51V", "quadrupole_coupling_size_MHz": 11.5, "highest_NQR_line_MHz": 2.46}, "Cl1": {"Vzz_1e21_V_per_m2": 11.0, "asymmetry": 0.06, "Vzz_axis": "towards a neighbouring V", "isotope": "35Cl", "quadrupole_coupling_size_MHz": 21.7, "highest_NQR_line_MHz": 10.9}, "Cl2": {"Vzz_1e21_V_per_m2": 11.3, "asymmetry": 0.1, "Vzz_axis": "towards a neighbouring V", "isotope": "35Cl", "quadrupole_coupling_size_MHz": 22.2, "highest_NQR_line_MHz": 11.1}, "Cl3": {"Vzz_1e21_V_per_m2": 10.8, "asymmetry": 0.2, "Vzz_axis": "towards a neighbouring V", "isotope": "35Cl", "quadrupole_coupling_size_MHz": 21.3, "highest_NQR_line_MHz": 10.7}}}, "structure": {"cell": {"a": 6.545, "b": 6.868, "c": 11.089, "beta": 122.22}, "sites": [["Na", "4e", 0.3082, 0.0995, 0.7716], ["V", "2a", 0, 0, 0], ["Cl", "4e", 0.103, 0.0294, 0.2342], ["Cl", "4e", 0.219, 0.7156, 0.0586], ["Cl", "4e", 0.3446, 0.1811, 0.0565]], "relaxed_in": "r²SCAN+U (U = 1 eV on V)", "starting_structure": "a calculated one from the Alexandria database"}, "ground_state": {"method": "r²SCAN+U", "program": "dft", "energy_above_hull_meV_per_atom": 0, "magnetic_order": "ferromagnetic", "kind_of_order_is_decided_in_this_method": false}, "notes_on_the_results": {"notes": ["By Löwdin's projections, Cl1's p orbital along the axis of Vzz holds 1.70 electrons, and the two across it 1.90 each on average; Cl2's p orbital along the axis of Vzz holds 1.69 electrons, and the two across it 1.88 each on average; Cl3's p orbital along the axis of Vzz holds 1.71 electrons, and the two across it 1.91 each on average. These counts move charge from anions to cations, so they compare only between sites with like neighbours, and to about 0.03 electron. In our tests an imbalance of under 0.2 electron followed the gradient poorly.", "The remaining notes are on the crystal's structure and ground state.", "Learned potentials relaxed some other structures of this formula and put them higher, and DFT didn't calculate them, so one may still be lower.", "The magnetic order is undecided, since the lowest states are too close to rank with confidence.", "The gap depends on the order: in r²SCAN+U and on the same k-points, another state, with opposed spins and no net moment, has a gap that is 0.09 eV wider.", "The electrons with a U may settle in several states, and this is the lowest that a search found in this cell."]}, "run_times": {"this_property": ["r²SCAN+U single point with electric field gradients (18 atoms, 96 k-points, spin-polarised): 69 s on 16 vCPUs (Intel Xeon).", "r²SCAN+U single point (18 atoms, 96 k-points, spin-polarised): 24 s on 16 vCPUs (AMD EPYC).", "Together these used 25 vCPU-minutes."]}}